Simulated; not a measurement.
{"formula": "Pd8Si2Sb", "space_group": "C2/m", "property": "optical response and colour of a metal", "method": {"name": "r²SCAN", "program": "dft", "known_error": "In our tests on 21 metals, its reflectance near 633 nm missed the measured one by 4 percentage points in the median, but by 19 to 28 in copper, TiN and AuAl₂, and in an earlier test by 38 in VN."}, "notes": ["The spectrum is that of independent particles, without local fields or spin–orbit coupling. The free electrons' damping isn't calculated, but taken as 0.1 eV. The transitions between bands are smeared by 0.1 eV, and their lifetimes, which would smooth peaks and dips, are left out.", "A reflectance is a flat surface's at normal incidence, and the colour is that of its mirror reflection in daylight. They and ε are means over polarisations. The film is free-standing and has that mean ε, and the sunlight is AM1.5G. The sphere is far smaller than the wavelength, and a value for a range is a mean over photon energy.", "The lowest plasmon is taken as the first energy at which ε₁ rises through zero with an ε₂ under 2, or under 5 if that zero is sharp."], "values": {"unscreened_plasma_energy_of_free_electrons_eV": 5.09, "least_unscreened_plasma_energy_over_polarisations_eV": 4.3, "polarisation_of_plasmon_and_onset": "in the direction in which the crystal conducts best", "lowest_plasmon_eV": null, "interband_onset_eV": null, "reflectance_percent": {"450 nm": 50, "550 nm": 54, "633 nm": 55, "650 nm": 56}, "permittivity_at_633_nm": {"ε1": -3.1, "ε2": 17}, "interband_ε2": {"0.5 eV": 53, "0.75 eV": 29, "1 eV": 26, "1.25 eV": 21, "1.5 eV": 20, "2 eV": 17, "3 eV": 11, "5 eV": 6.0}, "plasmonic_quality_−ε1/ε2_at_633_nm": 0.18, "colour_CIELAB": {"L*": 78, "a*": -1, "b*": 4, "C*": 4}, "sunlight_absorbed_by_an_opaque_piece_percent": 39, "daylight_through_a_10_nm_film_percent": 27, "width_of_hyperbolic_range_eV": 0.0, "absorption_of_a_small_sphere_in_water_um2_per_um3": {"400 to 700 nm": 19, "700 to 1350 nm": 6.1}, "mean_interband_ε2_from_800_to_2500_nm": 27}, "structure": {"cell": {"a": 14.84, "b": 3.911, "c": 6.175, "beta": 110.16}, "sites": [["Pd", "4i", 0.0952, 0, 0.4736], ["Pd", "4i", 0.1769, 0, 0.9571], ["Pd", "4i", 0.2992, 0, 0.685], ["Pd", "4i", 0.4632, 0, 0.2486], ["Si", "4i", 0.312, 0, 0.3093], ["Sb", "2a", 0, 0, 0]], "relaxed_in": "r²SCAN", "starting_structure": "a calculated one from the Alexandria database"}, "ground_state": {"method": "r²SCAN", "program": "dft", "energy_above_hull_meV_per_atom": 8, "magnetic_order": "none"}, "notes_on_the_results": {"notes": ["The free electrons' plasma energy is 5.09 eV (5.5 at 3° from c, 5.4 along b and 4.3 nearly perpendicular to the bc plane). The plasmon is given for light polarised in the direction in which the crystal conducts best. That polarisation's ε₁ first rises through zero at 5.59 eV, but with an ε₂ of 4.9 that is too damped to count as a plasmon. With such a loss a zero counts only if its width is under a fifth of its energy, and this one's width is more than that energy. That polarisation has no plasmon up to 24 eV.", "For light polarised in the direction in which the crystal conducts best, the ε₂ of the transitions between bands is already over 1 at 0.3 eV, the lowest energy that is looked at, so no onset is given.", "At 633 nm, depending on the polarisation, the reflectance runs from 53 to 57%, a contrast of 4 points.", "The absorption of a small sphere of it in water has no strong, clear peak between 0.5 and 5 eV, but rises to 71 μm² per μm³ by 5 eV. The sphere's plasmon needs ε₁ near −3.5 and a small ε₂.", "From 5.54 eV to 6.93 eV, ε₁ is negative for one polarisation and positive for another, and that is the widest of several such stretches. But to count as hyperbolic it has to be larger in size than ε₂ in both, and no such range is 0.05 eV wide. Within that stretch it comes nearest at 5.86 eV, where ε is −0.38 + 4.7i at 34° from a and 0.39 + 4.6i at 14° from c."]}, "run_times": {"this_property": ["r²SCAN single point with independent-particle optics (11 atoms, 384 k-points, 178 bands, k·p interpolation between the k-points): 64 s on 16 vCPUs (AMD EPYC)."]}}